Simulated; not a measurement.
{"formula": "La2Mg4IrAu", "space_group": "Amm2", "property": "Mössbauer parameters", "of": {"nucleus": "197Au"}, "method": {"name": "r²SCAN", "program": "dft", "known_error": "Those of linear gold(I) were 11 to 38% too small, and those of square-planar gold(III) up to 1.9 mm/s off, most of all where the measured one is near zero."}, "notes": ["Spin–orbit coupling is left out, which can move the gradients at and beside Ir and Au. In our tests it moved some heavy elements' by next to nothing, and Bi's in Bi₂Se₃ by over half.", "The line was fitted to shifts from −1.47 to +2.45 mm/s, so one outside that range may be further off."], "values": {"sites": {"Au": {"isomer_shift_mm_per_s": null, "quadrupole_splitting_mm_per_s": 3.03, "Vzz_1e21_V_per_m2": 27.0, "asymmetry": 0.6, "Vzz_axis": "along c (towards a neighbouring La)"}}}, "structure": {"cell": {"a": 8.351, "b": 4.359, "c": 10.451}, "sites": [["La", "2a", 0, 0, 0], ["La", "2b", 0.5, 0, 0.1192], ["Mg", "4c", 0.188, 0, 0.7158], ["Mg", "4c", 0.2963, 0, 0.4039], ["Ir", "2a", 0, 0, 0.2801], ["Au", "2b", 0.5, 0, 0.8314]], "relaxed_in": "r²SCAN", "starting_structure": "a calculated one from the Open Quantum Materials Database"}, "ground_state": {"method": "r²SCAN", "program": "dft", "energy_above_hull_meV_per_atom": 1, "magnetic_order": "none"}, "notes_on_the_results": {"notes": ["The parameters are for atoms at rest. Velocities are for the γ ray of 77.3 keV. The splitting has the sign of eQVzz, for the ground level's tabulated quadrupole moment Q of +547 mb (Stone, IAEA, INDC(NDS)-0833, 2021).", "At Au the isomer shift comes out as +6.80 mm/s.", "By Löwdin's projections in the DFT code, Au's d orbitals hold 9.69 electrons, and dxy + dx²−y² − (dxz + dyz)/2 − dz² is +0.05, with z along the axis of Vzz. These counts move charge from anions to cations, so they compare only between sites with like neighbours, and to about 0.03 electron. A positive imbalance makes Vzz more positive, but uneven p orbitals, which aren't counted, often outweigh it.", "The isomer shift is against a source in Pt, from the density at the nucleus by a straight line that is fitted to the measured shifts of 12 sites. It misses those by nearly a fifth of their range, so the shift isn't given as a value."]}, "run_times": {"this_property": ["r²SCAN single point with electric field gradients (8 atoms, 2,160 k-points): 2.0 min on 4 vCPUs (Intel Xeon).", "r²SCAN single point with electric field gradients on a coarser k-mesh as a check (8 atoms, 1,024 k-points): 1.9 min on 4 vCPUs (Intel Xeon).", "r²SCAN single point (8 atoms, 480 k-points): 40 s on 4 vCPUs (AMD EPYC).", "Together these used 18 vCPU-minutes."]}}